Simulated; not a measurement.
{"formula": "Mg8Pt4B", "space_group": "Fd-3m", "property": "orbital make-up of the electronic states", "method": {"name": "r²SCAN, with Löwdin's projections of the states", "program": "our DFT code", "known_error": "In our tests on 61 crystals, our DFT code and VASP agreed within 0.05 eV on a centre and 1 point on a share nine times in ten, but another choice of orbitals often changes a share by 10 to 60% of itself, and typically moves a centre by 0.1 eV, or by 0.3 for an early metal's d and 0.7 for a metal's p."}, "notes": ["Our DFT code projects the states on free atoms' orbitals, made orthogonal by Löwdin's method, and our own script averages over energy, so counts and shares are approximate.", "A shell's centre is the mean energy of the middle 80% of its filled states, over all its element's atoms, and its marks are the means around their 10% and 90% points. Its count includes its share of the bonds, so a formally empty shell has one too.", "Energies are from the Fermi level, and states are counted down to −12 eV, or −17 for B 2p. A shell may have gaps between its marks, so its centre is a mean and needn't be a level. Weight in a distant band can pull a mark far out, and the centre too.", "Densities of states are of both spins, and are converged to about 5%, except beside narrow peaks and in dips. Those at the Fermi level are averaged over about 0.1 eV, so beside a steep edge they take in its tail.", "These states are calculated without spin–orbit coupling, which would split Pt 5d."], "caution": "Some of these results are doubtful; see the notes after them.", "values": {"filled_shells": {"Pt 5d": {"electrons_per_atom": 9.3, "centre_eV": -3.75, "lower_mark_eV": -5.3, "upper_mark_eV": -2.7}, "B 2p": {"electrons_per_atom": 2.9, "centre_eV": -4.79, "lower_mark_eV": -6.9, "upper_mark_eV": -0.5}}, "states_at_the_fermi_level_per_eV_per_atom": 0.2, "mean_states_per_eV_per_atom_in_ranges_from_the_fermi_level": {"−1.5 to 0 eV": 0.28, "−0.3 to 0 eV": 0.18, "0 to 0.3 eV": 0.26, "0 to 1.5 eV": 0.29}, "shares_at_the_fermi_level_percent": {"Pt 5d": 16, "B 2p": 9, "the rest": 75}, "states_at_the_fermi_level_per_eV_per_atom_of_its_element": {"Pt 5d": 0.1, "B 2p": 0.24}}, "structure": {"origin_choice": 2, "cell": {"a": 12.243}, "sites": [["Mg", "16c", 0, 0, 0], ["Mg", "48f", 0.4245, 0.125, 0.125], ["Pt", "32e", 0.2244, 0.2244, 0.2244], ["B", "8a", 0.125, 0.125, 0.125]], "relaxed_in": "r²SCAN", "starting_structure": "a calculated one from the Materials Project"}, "ground_state": {"method": "r²SCAN", "program": "our DFT code", "energy_above_hull_meV_per_atom": 0, "magnetic_order": "none"}, "notes_on_the_results": {"notes": ["Within 1.5 eV of the Fermi level the density of states, per eV and atom and averaged over about 0.1 eV, is highest (0.44) at −0.55 eV. It stays above half of that from −2.63 to −0.28 eV, which reaches beyond those 1.5 eV. Within 1.5 eV of the Fermi level it is lowest (0.17) at −0.20 eV.", "The rest of the states lies in shells that aren't named, such as most elements' outer s, or in no orbital, as between the atoms. At the Fermi level it is so large that the named shells are a poor description. Most metals' empty p shells aren't projected on, so their neighbours' counts and shares take in part of that weight."]}, "run_times": {"this_property": ["Our DFT code, r²SCAN single point with density of states (26 atoms, 5×5×5 k-mesh, 10×10×10 k-mesh for the density of states): 32 s on 16 vCPUs (AMD EPYC)."]}}